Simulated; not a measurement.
{"material": "amorphous Ti₄₈Ta₂₅Hf₇Te₂₀ oxide", "nominal_atomic_percent": {"Hf": 2.24, "O": 68.0, "Ta": 8.0, "Te": 6.4, "Ti": 15.36}, "how_its_cells_were_made": "The learned potential PET-MAD-S 1.6 cooled 6 melts of about 100 atoms (starting temperature 4000 to 4300 K) at 87 to 94 K/ps, with its pressure corrected to DFT's, to 45% of their starting temperature, and then to 300 K in a few ps. VASP, in r²SCAN+rVV10 without spin, then relaxed each glass's atoms and volume at 0 K. Springs kept the hot anions from pairing. So fast a quench leaves more disorder than a real glass has, and the composition may really crystallise or unmix.", "cell": "Number 3 of 6. One cell's values scatter about the glass's.", "atoms_in_the_cell": {"Hf": 2, "O": 68, "Ta": 8, "Te": 6, "Ti": 16}, "structure": {"method": "A learned potential's quench, last relaxed in r²SCAN+rVV10 by our DFT code.", "cubic_cell_side_angstrom": 10.869, "positions_angstrom": {"Hf": [[1.79, 9.89, 0.63], [4.05, 4.09, 8.94]], "O": [[3.62, 6.15, 9.71], [10.23, 2.84, 6.67], [2.58, 3.98, 3.0], [5.13, 2.94, 7.46], [6.19, 6.09, 2.72], [7.82, 10.8, 4.18], [5.21, 8.02, 9.06], [7.13, 2.26, 1.09], [1.43, 8.92, 5.63], [10.71, 6.43, 9.96], [1.63, 4.19, 5.88], [10.79, 8.9, 10.72], [1.94, 9.4, 8.19], [7.41, 6.84, 7.66], [6.06, 7.28, 5.22], [5.87, 0.43, 2.37], [8.1, 6.01, 10.38], [4.7, 10.69, 8.36], [3.79, 5.81, 4.37], [8.72, 0.63, 6.77], [5.76, 4.68, 5.3], [8.59, 10.4, 1.72], [0.87, 4.39, 8.44], [0.96, 2.21, 4.16], [2.3, 0.63, 10.33], [1.17, 8.34, 1.99], [3.93, 1.87, 1.67], [7.05, 9.59, 7.67], [7.78, 3.37, 6.45], [5.96, 1.03, 6.29], [0.84, 2.66, 1.49], [0.21, 1.63, 8.61], [7.58, 8.15, 2.81], [5.44, 9.72, 5.2], [8.27, 5.9, 5.1], [9.9, 3.03, 10.58], [10.13, 4.18, 4.13], [7.76, 8.88, 10.21], [6.99, 2.48, 4.02], [0.16, 5.01, 1.56], [1.84, 6.83, 7.94], [5.99, 6.88, 0.33], [8.98, 0.34, 9.47], [9.41, 2.05, 2.54], [8.24, 4.7, 1.8], [8.38, 8.87, 5.5], [10.29, 7.95, 7.44], [6.01, 10.84, 10.57], [2.79, 2.43, 7.97], [10.24, 8.0, 4.08], [1.86, 0.21, 2.41], [2.21, 3.42, 10.42], [1.26, 6.2, 3.97], [5.89, 4.91, 9.16], [9.8, 5.59, 6.95], [3.93, 5.24, 7.28], [4.88, 2.53, 9.99], [3.91, 7.91, 6.77], [9.42, 7.25, 1.48], [4.32, 2.69, 4.72], [3.14, 8.69, 3.98], [0.05, 0.43, 0.58], [10.4, 10.58, 3.74], [3.18, 0.3, 6.13], [2.76, 8.42, 10.39], [1.96, 6.18, 0.82], [3.78, 9.95, 1.42], [3.97, 4.81, 0.99]], "Ta": [[7.2, 10.45, 6.04], [5.5, 1.53, 0.5], [0.94, 1.87, 10.45], [9.76, 3.62, 1.43], [9.17, 9.96, 10.84], [7.68, 6.44, 1.32], [3.62, 9.39, 5.64], [7.56, 1.27, 2.8]], "Te": [[0.43, 9.53, 7.12], [3.82, 0.33, 2.83], [4.54, 4.15, 3.57], [5.81, 7.8, 3.45], [9.14, 1.94, 8.09], [3.87, 6.73, 0.66]], "Ti": [[6.65, 6.45, 9.36], [1.2, 7.92, 3.84], [2.07, 4.31, 1.18], [3.16, 7.82, 8.66], [4.22, 1.2, 7.39], [0.33, 1.18, 2.95], [1.09, 4.27, 4.22], [0.2, 7.08, 0.74], [1.17, 3.11, 7.3], [6.12, 9.57, 9.22], [9.13, 4.39, 5.67], [9.09, 9.31, 3.64], [8.59, 7.12, 6.38], [0.23, 6.15, 8.25], [6.1, 2.94, 5.88], [4.68, 6.1, 5.95]]}}, "density": {"method": "The volume that VASP's r²SCAN+rVV10 gave after the learned potential's quench.", "known_error": "It was 4% from the measured density (root mean square) in 45 oxide glasses and dense films.", "g_per_cm3": 5.72}, "thermal_conductivity": {"method": "Calculated by the harmonic theory of Allen and Feldman, in r²SCAN+rVV10 without spin, by our plane-wave PAW DFT code. That relaxed the cell's atoms again at its volume, to 0.003 eV/Å, and found its force constants by perturbation theory, at 500 eV and Γ. They were interpolated to 4×4×4 wavevectors, with the long-ranged forces of the Born charges. A mode's diffusivity sums its couplings to the others by the heat flux, and we gave that sum's delta function a Gaussian's standard deviation of 1.1 meV, which is four spacings of the lower half of the modes. The modes have Bose–Einstein statistics, and the structure is frozen at every temperature. Anharmonicity, the long free paths of sound waves, any electrons' heat and a film's interfaces are left out.", "known_error": "It usually reads low, and it failed its check on films. For about 55 bulk oxide glasses at room temperature, it gave a median 0.8 of the measured value, and 0.65 to 1.1 for eight in ten. About a quarter of those were measured as diffusivities, which we multiplied by our own heat capacities. For 19 oxide and nitride films the median was 0.8 too, but that range was 0.5 to 1.6, and it predicted the changes between one laboratory's films no better than assuming none. In–Zn and In–Ga–Zn oxides read 0.45 to 0.75, and no oxide of Hf or Zr could be checked. Other temperatures are nearly unchecked, and the cold values can be much lower still, as Si₃N₄'s was at 100 K.", "at_300_k_w_per_m_k": 0.802, "along_x_y_and_z_at_300_k_w_per_m_k": [0.82, 0.824, 0.761], "by_temperature_w_per_m_k": {"100 K": 0.392, "150 K": 0.544, "200 K": 0.656, "250 K": 0.74, "300 K": 0.802, "400 K": 0.883, "500 K": 0.931, "600 K": 0.96}}, "dielectric_response": {"method": "Perturbation theory in r²SCAN+rVV10 by our DFT code, on a shifted 2×2×2 mesh, with the ions' part from the harmonic modes at Γ. One soft mode can dominate that part in a cell.", "known_error": "These weren't themselves checked against measurements. In 356 oxide cells both constants were a median 2% above those of a method in VASP, whose static constant erred by about 25% against measured oxides. That one was 1.6 to 1.8 times too high for five of nine films with much La or Zr, and only 0.4 to 0.6 of the four highest measured constants, those of Nb₂O₅, SrTa₂O₆, LaLuO₃ and a bismuth borate.", "electronic_dielectric_constant": 4.87, "static_dielectric_constant": 22.0, "mean_born_charges_e": {"Hf": 5.81, "O": -2.47, "Ta": 5.98, "Te": 4.34, "Ti": 5.16}}, "run_times": ["r²SCAN+rVV10 relaxation, perturbation theory with a field and Allen–Feldman sums in our DFT code (100 atoms): 596 s on 16 vCPUs (AMD EPYC)."]}